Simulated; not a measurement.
{"formula": "Cs2HgSiCl6", "space_group": "Fm-3m", "property": "effective masses", "method": {"name": "r²SCAN+rVV10 without spin–orbit coupling or phonons, as the bare bands' conductivity masses, averaged over each edge's carriers at 300 K", "program": "The DFT code and BoltzTraP2 26.3.1", "known_error": "In our tests against HSE06 with spin–orbit coupling, r²SCAN's mean masses were 8% off for the electrons of 12 semiconductors and 13% off for the holes of nine, which were mostly too light."}, "notes": ["The distance to the next band is the least at one k-point, among the states within 0.1 eV of the edge.", "Spin–orbit coupling on its heavy atoms can change the masses markedly.", "The remaining notes are on the crystal's structure and ground state.", "The gap of a halide in r²SCAN+rVV10 is typically 25 to 35% too narrow, by our tests."], "structure": {"cell": {"a": 10.689}, "sites": [["Cs", "8c", 0.25, 0.25, 0.25], ["Hg", "4a", 0, 0, 0], ["Si", "4b", 0.5, 0.5, 0.5], ["Cl", "24e", 0.2915, 0, 0]], "relaxed_in": "r²SCAN+rVV10", "starting_structure": "a calculated one from the Alexandria database"}, "values": {"electron_mass_mₑ": 0.46, "electron_density_of_states_mass_mₑ": 1.2, "effective_density_of_conduction_states_at_300_K_per_cm3": 3.2e+19, "conduction_bottom_at": "L", "distance_to_the_next_conduction_band_eV": 2.63, "hole_mass_mₑ": 0.96, "hole_density_of_states_mass_mₑ": 4.0, "effective_density_of_valence_states_at_300_K_per_cm3": 2e+20, "valence_top_at": "X", "distance_to_the_next_valence_band_eV": 1.66}, "ground_state": {"method": "r²SCAN+rVV10", "program": "dft", "energy_above_hull_meV_per_atom": 89, "magnetic_order": "none"}, "run_times": {"this_property": ["r²SCAN+rVV10 single point with band energies (10 atoms, 3×3×3 k-mesh, bands at 16 k-points): 9 s on 4 vCPUs (Intel Xeon).", "r²SCAN+rVV10 single point with band energies, 5 runs (10 atoms, 3×3×3 k-mesh): from 7 s (bands at 85 k-points) to 16 s (bands at 320 k-points) on 16 vCPUs (Intel Xeon), summing to 54 s.", "BoltzTraP2, band interpolation and Boltzmann transport (10 atoms, 2 bands, 404 irreducible k-points): 8 s on 4 vCPUs (AMD EPYC).", "Together these used 16 vCPU-minutes."]}}